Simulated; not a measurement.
{"formula": "Yb2Ni12P7", "space_group": "P-6", "property": "relaxed structure and ground state", "method": {"name": "PBEsol", "program": "dft", "in_general": "The crystal is relaxed with density functional theory in a plane-wave PAW code, using PBEsol, a GGA functional, with spin. DFT starts from a learned potential's guess (PET-MAD or PET-OMat) where that lies near the starting structure, and from the starting structure too where the guess goes far. A few collinear magnetic orders are tried wherever a moment survives, and the relaxation keeps the starting symmetry unless such an order lowers it. All this is at 0 K, for perfectly ordered crystals, without zero-point energy, spin–orbit coupling, a Hubbard U or long-range dispersion forces.", "caveats": ["PBEsol puts Yb's filled 4f levels too high, which narrows the gap of a compound of divalent Yb or closes it, and its volume can be 10% too small."]}, "notes": ["PBEsol puts Yb's filled 4f levels too high, which narrows the gap of a compound of divalent Yb or closes it, and its volume can be 10% too small."], "values": {"volume_Å3_per_atom": 11.88, "density_g_per_cm3": 8.44, "formation_energy_eV_per_atom": -0.828, "band_gap_eV": 0.0, "magnetic_order": "none"}, "structure": {"cell": {"a": 8.944, "c": 3.6}, "sites": [["Yb", "1a", 0, 0, 0], ["Yb", "1d", "1/3", "2/3", 0.5], ["Ni", "3j", 0.0992, 0.3911, 0], ["Ni", "3j", 0.3919, 0.2128, 0], ["Ni", "3k", 0.0482, 0.763, 0.5], ["Ni", "3k", 0.5435, 0.1176, 0.5], ["P", "1e", "2/3", "1/3", 0], ["P", "3j", 0.0765, 0.6266, 0], ["P", "3k", 0.2588, 0.0392, 0.5]], "relaxed_in": "PBEsol", "starting_structure": "a calculated one from the Materials Project", "before_relaxation": {"space_group": "P-6", "cell": {"a": 9.016, "c": 3.658}, "sites": [["Yb", "1a", 0, 0, 0], ["Yb", "1d", "1/3", "2/3", 0.5], ["Ni", "3j", 0.1019, 0.394, 0], ["Ni", "3j", 0.3903, 0.2104, 0], ["Ni", "3k", 0.0469, 0.764, 0.5], ["Ni", "3k", 0.5464, 0.1195, 0.5], ["P", "1e", "2/3", "1/3", 0], ["P", "3j", 0.0746, 0.6274, 0], ["P", "3k", 0.2617, 0.0375, 0.5]]}}, "notes_on_the_results": {"notes": ["Relaxed Yb₂Ni₁₂P₇: space group P-6, 21 atoms in the primitive cell, 11.88 Å³ per atom, 8.44 g/cm³", "Neighbours: Yb1 has 6 P at 2.81 Å, 12 Ni (6 at 2.97, 3 at 3.04 and 3 at 3.15 Å) and 2 Yb at 3.60 Å [YbP₆ trigonal prism; 3 more P at 3.73 Å]. Yb2 has 6 P at 2.80 Å, 9 Ni (6 at 2.92 and 3 at 3.07 Å) and 2 Yb at 3.60 Å [YbP₆ trigonal prism; 3 more P at 3.71 Å]. Ni1 and Ni3 have 4 P at 2.21 to 2.30 Å, 5 Ni at 2.47 to 2.78 Å and 3 Yb at 2.92 to 3.15 Å [NiP₄ tetrahedron, angles 104 to 113°]. Ni2 has 4 P (1 at 2.13, 1 at 2.21 and 2 at 2.28 Å), 7 Ni at 2.47 to 2.66 Å and 1 Yb at 3.04 Å [NiP₄ tetrahedron, angles 98 to 115°]. Ni4 has 5 P (1 at 2.28, 2 at 2.46 and 2 at 2.52 Å) and 9 Ni at 2.61 to 2.90 Å. P1 has 9 Ni (3 at 2.13 and 6 at 2.46 Å) [PNi₉ tricapped trigonal prism]. P2 has 7 Ni at 2.21 to 2.52 Å and 2 Yb at 2.80 Å. P3 has 7 Ni at 2.24 to 2.30 Å and 2 Yb at 2.81 Å.", "Formation energy: −0.828 eV per atom, from fcc Yb (space group Fm-3m), ferromagnetic fcc Ni (space group Fm-3m) and black P (space group Cmce; measured enthalpies usually start from red P or else from white P, which lies higher).", "Magnetism: no moments. No lower state came from starting with parallel or opposed spins.", "Band gap (PBEsol): none, so it is a metal. The density of states at the Fermi level, averaged over about 0.1 eV, is 0.79 per eV per atom."]}, "run_times": {"this_calculation": ["PBEsol single point, 10 runs (21 atoms): from 24 s (160 k-points, light settings) to 9.2 min (160 k-points, spin-polarised, light settings) on 4 vCPUs, summing to 56 min.", "PBEsol single point, 6 runs: from 40 s (21 atoms, 504 k-points) to 4.3 min (21 atoms, 160 k-points, spin-polarised, light settings) on 16 vCPUs, summing to 15 min.", "PBEsol relaxation (21 atoms, 250 k-points, 6 steps): 2.3 min on 16 vCPUs (Intel Xeon).", "PBEsol single point, with its SCF unconverged (21 atoms, 160 k-points, spin-polarised, light settings): 4.8 min on 4 vCPUs (AMD EPYC).", "PBEsol single point with band energies (21 atoms, 275 k-points, bands at 132 k-points): 44 s on 16 vCPUs (AMD EPYC).", "Together these used 8.8 vCPU-hours."]}}